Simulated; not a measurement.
{"series": "Mn through sheets with a six-atom hole (one ring)", "what_changes": "the sheet", "about": "These values are gathered from the members' own records, and the series may have further members that aren't given here. A pair of members is compared in the methods that have both. The methods disagree on it if two put it in opposite orders, each by more than any stated margin, and it's otherwise too close to tell if one is within that margin. Signs are counted likewise. A percentage is null where the mean size is within the margin. Agreement between methods doesn't show that they're right.", "quantities": [{"quantity": "the barrier for one neutral atom to pass through, from where it lands on the upper face (0 where it falls into the opening; a low one can hide a deep trap, as it leaves out the energy to get away), in eV", "methods_and_checks": ["Plane-wave PAW DFT in our DFT code, on a neutral, free-standing sheet. r²SCAN+rVV10 (in TaS₂ and NbS₂, rev-vdW-DF2) relaxed the minima and paths, which the learned potential PET-MAD-S 1.6 proposed, and the other functionals are single points at its structures. The barriers are unchecked, as we found no measured one for a metal's passage through a known opening. Against related measurements, mostly on supported sheets or bulk crystals, r²SCAN+rVV10 missed two of our marks. Taking a top under the free atom's energy plus 0.3 eV as passable, it gave 4 of 5 reported outcomes (3 of them inferred with DFT's help), but not the only one that was blocked, Au at bilayer silica. For K on graphene it gave a binding 46% (0.46 eV) stronger, and a height just over 7% lower, than those on graphite, against marks of 25% and 7%. It met our marks on 6 bond lengths in graphene's holes (1.2% off on average; 4 are EXAFS fits of N-doped carbon powders) and on adatoms' sites and magnetism (5 of 6 right, but not Co's site). The search can miss a lower path or minimum. A second one, with other random starts and twice the effort, moved 5 of 58 random cases' barriers by over 0.1 eV: one down by 0.4 eV (53%), and four up by 8 to 14%. Another learned potential led DFT to a barrier over 0.1 eV lower in 2 of 27 (by 4 to 5%), and to such a deeper minimum in 1 of 28 (by 7% of its binding). Cells about twice as large moved 10 barriers by 0.05 eV on average (1.5% of their mean, but 45% of the smallest), and their binding energies by up to 7%, though the cases that depend most on the k-mesh weren't among them. In 4 cases VASP, on the same structures, differed by up to 0.02 eV in the barrier (at most 8%) and up to 0.13 eV in the binding energy (29% of that one)."], "members": [{"member": "graphene", "note": "From above the atom relaxes as far as it does from below, so no barrier was found on the way in. What holds it back is the depth of its minimum. In r²SCAN+rVV10 the opening holds the atom 5.8 eV more tightly than the perfect sheet does, so getting away costs more than passing.", "r²SCAN+rVV10": 0.0}, {"member": "monolayer h-BN", "note": "From above the atom relaxes as far as it does from below, so no barrier was found on the way in. What holds it back is the depth of its minimum. In r²SCAN+rVV10 the opening holds the atom 4.9 eV more tightly than the perfect sheet does, so getting away costs more than passing.", "r²SCAN+rVV10": 0.0}]}, {"quantity": "the atom's binding energy in the deepest minimum that was found at the opening with the sheet's atoms in their places, from the free atom (positive where it binds), in eV", "methods_and_checks": ["Plane-wave PAW DFT in our DFT code, on a neutral, free-standing sheet. r²SCAN+rVV10 (in TaS₂ and NbS₂, rev-vdW-DF2) relaxed the minima and paths, which the learned potential PET-MAD-S 1.6 proposed, and the other functionals are single points at its structures. The barriers are unchecked, as we found no measured one for a metal's passage through a known opening. Against related measurements, mostly on supported sheets or bulk crystals, r²SCAN+rVV10 missed two of our marks. Taking a top under the free atom's energy plus 0.3 eV as passable, it gave 4 of 5 reported outcomes (3 of them inferred with DFT's help), but not the only one that was blocked, Au at bilayer silica. For K on graphene it gave a binding 46% (0.46 eV) stronger, and a height just over 7% lower, than those on graphite, against marks of 25% and 7%. It met our marks on 6 bond lengths in graphene's holes (1.2% off on average; 4 are EXAFS fits of N-doped carbon powders) and on adatoms' sites and magnetism (5 of 6 right, but not Co's site). The search can miss a lower path or minimum. A second one, with other random starts and twice the effort, moved 5 of 58 random cases' barriers by over 0.1 eV: one down by 0.4 eV (53%), and four up by 8 to 14%. Another learned potential led DFT to a barrier over 0.1 eV lower in 2 of 27 (by 4 to 5%), and to such a deeper minimum in 1 of 28 (by 7% of its binding). Cells about twice as large moved 10 barriers by 0.05 eV on average (1.5% of their mean, but 45% of the smallest), and their binding energies by up to 7%, though the cases that depend most on the k-mesh weren't among them. In 4 cases VASP, on the same structures, differed by up to 0.02 eV in the barrier (at most 8%) and up to 0.13 eV in the binding energy (29% of that one)."], "members": [{"member": "graphene", "r²SCAN+rVV10": 6.2, "HSE06+rVV10": 5.94, "rev-vdW-DF2": 6.74, "RPBE": 6.25}, {"member": "monolayer h-BN", "r²SCAN+rVV10": 5.04, "HSE06+rVV10": 4.62, "rev-vdW-DF2": 4.85, "RPBE": 4.54}], "agreement": {"margin": 0.1, "all methods": {"on_each_member's_sign": {"agree": 2, "disagree": 0}, "on_each_pair's_order": {"agree": 1, "disagree": 0}}, "HSE06+rVV10 against r²SCAN+rVV10": {"on_each_member's_sign": {"agree": 2, "disagree": 0}, "on_each_pair's_order": {"agree": 1, "disagree": 0}, "mean_difference": -0.34, "mean_absolute_difference_as_percent_of_the_mean_size": 6.0, "mean_absolute_difference_in_changes_between_members_as_percent_of_their_mean_size": 13.8}, "rev-vdW-DF2 against r²SCAN+rVV10": {"on_each_member's_sign": {"agree": 2, "disagree": 0}, "on_each_pair's_order": {"agree": 1, "disagree": 0}, "mean_difference": 0.175, "mean_absolute_difference_as_percent_of_the_mean_size": 6.5, "mean_absolute_difference_in_changes_between_members_as_percent_of_their_mean_size": 62.9}, "RPBE against r²SCAN+rVV10": {"on_each_member's_sign": {"agree": 2, "disagree": 0}, "on_each_pair's_order": {"agree": 1, "disagree": 0}, "mean_difference": -0.225, "mean_absolute_difference_as_percent_of_the_mean_size": 4.9, "mean_absolute_difference_in_changes_between_members_as_percent_of_their_mean_size": 47.4}}}]}